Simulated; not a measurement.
{"material": "amorphous Si₆₈B₃₂ oxynitride with 50% N", "family": "silicate glasses and oxynitrides", "design": {"base": "Si", "second": "B", "second_percent": 32, "third": null, "third_percent": 0, "fourth": null, "fourth_percent": 0, "nitrogen": 50}, "nominal_atomic_percent": {"B": 12.94, "N": 29.77, "O": 29.77, "Si": 27.51}, "method": "The learned potential PET-MAD-S 1.6 cooled 6 melts of about 100 atoms (starting temperature 3900 to 4400 K) at 110 to 120 K/ps, with its pressure corrected to DFT's, to 45% of their starting temperature, and then to 300 K in a few ps. r²SCAN+rVV10 then relaxed each glass's atoms and volume at 0 K. Springs kept the hot anions from pairing. So fast a quench leaves more disorder than a real glass has, and the composition may really crystallise or unmix. VASP then calculated the cells in r²SCAN+rVV10 at one k-point, without spin. A cell counts as relaxed if no force is over 0.15 eV/Å. A learned potential proposes how the ions follow a strain or a field, and directions in which it slides are pinned. That can leave one cell's modulus a fifth too high. The moduli are Voigt's averages, an upper bound. Neighbours are counted within 1.32 times the cation's usual distance to its three nearest anions, and their means are over the cations. The mean bond length averages each kind of bond's median. The formation energy is from the elements' crystals and molecules, whose runs had their own cutoff and k-meshes, with no correction. The electrons' responses are plain r²SCAN's. The spectrum is VASP's, of independent electrons on a 2×2×2 mesh, with the empty bands raised by HSE06's shift. Tauc's line is fitted where α is 30,000 to 200,000 per cm, and no gap is given where it ends well below the cells' lowest transitions. The index is at 633 nm, from ε∞ in a finite field, with that spectrum's dispersion.", "check_against_measurements": {"summary": "Against measurements on dense films and bulk glasses of oxides and oxynitrides, this method's mean error, and its root-mean-square error in a change, were: density 1% low and 5% (45 cases); Young's modulus 18% low and 21% (29 cases); index 1% high and 3% (34 cases); dielectric constant κ 3% low and 37% (76 cases); Tauc gap 13% low and 23% (31 cases, and 1 with no value). Over amorphous materials of all sorts, they were 1% high and 2% for 50 bond lengths, and 1% high and 13% for 53 coordination numbers. No formation energy or thermal conductivity was compared.", "properties": {"density": {"bar": "met", "least_change_taken_as_resolved": "12%"}, "Young's modulus": {"bar": "missed, with an error in a change of 21% (23% among films), against a bar of 11% and 64% for predicting no change", "least_change_taken_as_resolved": "26%"}, "refractive index": {"bar": "missed, with an error in a change of 4.1% among films, against a bar of 3.5% and 19% for predicting no change", "least_change_taken_as_resolved": "7%"}, "dielectric constant κ": {"bar": "missed, with an error in a change of 37% (45% among films), against a bar of 15% and 90% for predicting no change", "least_change_taken_as_resolved": "57%"}, "Tauc gap": {"bar": "missed, with an error in a change of 23%, against a bar of 9% and 39% for predicting no change", "least_change_taken_as_resolved": "26%"}, "mean bond length": {"bar": "missed, with an error in a change of 2.7% among films, against a bar of 2% and 22% for predicting no change", "least_change_taken_as_resolved": "4%"}, "mean coordination number": {"bar": "missed, with an error in a change of 13% (15% among films), against a bar of 10% and 69% for predicting no change", "least_change_taken_as_resolved": "17%"}}}, "caution": "Some of these results are doubtful; see the notes after them.", "density_g_per_cm3": {"mean": 2.444, "standard_error": 0.039, "cells": 6}, "youngs_modulus_gpa": {"mean": 123.043, "standard_error": 6.511, "cells": 6}, "refractive_index": {"mean": 1.717, "standard_error": 0.02, "cells": 3}, "static_dielectric_constant": {"mean": 5.346, "standard_error": 0.191, "cells": 3}, "tauc_gap_ev": {"mean": 4.841, "standard_error": 0.091, "cells": 3}, "mean_coordination": {"mean": 3.615, "standard_error": 0.02, "cells": 6}, "mean_bond_length_angstrom": {"mean": 1.62, "standard_error": 0.002, "cells": 6}, "formation_energy_ev_per_atom": {"mean": -1.814, "standard_error": 0.016, "cells": 6}, "reuss_lower_bound_on_youngs_modulus_gpa": 110.868, "neighbours": {"B": {"N": {"number": 1.859, "median_distance_angstrom": 1.446}, "O": {"number": 0.974, "median_distance_angstrom": 1.376}}, "N": {"B": {"number": 0.806, "median_distance_angstrom": 1.446}, "Si": {"number": 2.078, "median_distance_angstrom": 1.731}}, "O": {"B": {"number": 0.425, "median_distance_angstrom": 1.376}, "Si": {"number": 1.603, "median_distance_angstrom": 1.628}}, "Si": {"N": {"number": 2.253, "median_distance_angstrom": 1.731}, "O": {"number": 1.729, "median_distance_angstrom": 1.628}}}, "spectrum": {"note": "Near and below the gap it includes the defect states that so fast a quench leaves.", "photon_energy_ev": [3.8, 4.3, 4.8, 5.3, 5.8, 6.3, 6.8, 7.3, 7.8], "epsilon_2": [0.022, 0.021, 0.028, 0.09, 0.202, 0.514, 0.807, 1.172, 1.518]}, "notes_on_the_results": {"known_limit": "Over the 6 cells of amorphous Si₆₈B₃₂ oxynitride with 50% N, 14 of the 78 B atoms have only two neighbours. The learned potential's fast quench often leaves such atoms, so boron's coordination here, and the properties that depend on it, needn't be a real glass's.", "remarks": ["Cell 4 gave no response to a field. Its gap in r²SCAN is under 0.25 eV, which is too narrow for a finite field.", "HSE06's highest filled and lowest empty levels at Γ, which may be a defect's, lie 4.17, 3.80, 4.00, 0.16 eV apart in the cells. It puts the six levels on each side of the gap 0.90 eV further apart, on average, than r²SCAN does.", "Tauc's line is fitted to the cells' mean r²SCAN spectrum of independent electrons, raised by that much, where α is 30,000 to 200,000 cm⁻¹. α first reaches 10,000 cm⁻¹ at 5.20 eV and 100,000 cm⁻¹ at 6.35 eV, in the mean spectrum without one cell whose r²SCAN gap is under 1 eV and under half of the widest cell's.", "The cells' own indices are 1.679, 1.722, 1.749, and those cells' mean density is 2.437 g/cm³."]}, "run_times": ["melt and quench on the learned potential PET-MAD-S 1.6, 6 runs (99 to 104 atoms): 7,126 to 8,807 s each on 4 vCPUs (AMD EPYC).", "r²SCAN+rVV10 relaxation in VASP, 6 runs (99 to 104 atoms): 191 to 1,734 s each on 16 vCPUs (AMD EPYC, Intel Xeon).", "r²SCAN response to a field in VASP, 3 runs (99 to 101 atoms): 464 to 1,180 s each on 16 vCPUs (AMD EPYC, Intel Xeon).", "r²SCAN response to a field in VASP (again, by damped steps, as the Born charges had missed their sum rule) (99 atoms): 1,432 s on 16 vCPUs (AMD EPYC).", "r²SCAN+rVV10 force constants in VASP, 3 runs (99 to 101 atoms): 329 to 557 s each on 16 vCPUs (AMD EPYC, Intel Xeon).", "r²SCAN+rVV10 elastic constants in VASP, 6 runs (99 to 104 atoms): 502 to 5,782 s each on 16 vCPUs (Intel Xeon).", "HSE06 levels in VASP, 4 runs (99 to 104 atoms): 74 to 1,548 s each on 16 vCPUs (AMD EPYC, Intel Xeon).", "r²SCAN optical spectrum in VASP, 4 runs (99 to 104 atoms): 356 to 651 s each on 16 vCPUs (AMD EPYC, Intel Xeon).", "r²SCAN response to a field in VASP, with no result: 140 s on 16 vCPUs (AMD EPYC)."]}